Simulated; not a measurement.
{"formula": "MgAgAl", "space_group": "Amm2", "property": "plasma frequency and Fermi velocity", "method": {"name": "r²SCAN", "program": "The DFT code and BoltzTraP2 26.3.1", "known_error": "In our tests on 28 metals, its plasma frequencies missed the measured ones by 13% in the median and were mostly too high, most of all in the magnets Fe and FeSn, at 1.7 and 2.6 times the measured."}, "notes": ["BoltzTraP2 interpolated the bands from 3053 irreducible k-points. The sums over the Fermi surface are at 300 K, without spin–orbit coupling. The plasma frequency is Drude's, unscreened. All electrons are taken to have one mean free path λ, which isn't calculated. Correlations that make electrons heavier are left out."], "values": {"plasma_frequency_eV": 4.37, "rms_fermi_velocity_1e5_m_per_s": 7.37, "resistivity_times_mean_free_path_1e-16_ohm_m2": 20.1, "lowest_plasma_frequency_eV": 4.27, "highest_plasma_frequency_eV": 4.53, "resistivity_times_mean_free_path_along_best_axis_1e-16_ohm_m2": 19.5, "resistivity_times_mean_free_path_along_worst_axis_1e-16_ohm_m2": 20.5}, "structure": {"cell": {"a": 8.765, "b": 5.43, "c": 9.166}, "sites": [["Mg", "4c", 0.1839, 0, 0], ["Mg", "4c", 0.3085, 0, 0.332], ["Ag", "4c", 0.2599, 0, 0.6585], ["Ag", "4d", 0, 0.247, 0.2643], ["Al", "2a", 0, 0, 0.5089], ["Al", "2b", 0.5, 0, 0.8346], ["Al", "4e", 0.5, 0.243, 0.08]], "relaxed_in": "r²SCAN", "starting_structure": "a calculated one from the Materials Project"}, "ground_state": {"method": "r²SCAN", "program": "dft", "energy_above_hull_meV_per_atom": 23, "magnetic_order": "none"}, "notes_on_the_results": {"notes": ["The plasma frequency is 4.53 eV along a, 4.29 along c and 4.27 along b, with a root mean square of 4.37. On their own k-mesh, these sums have 0.24 states per eV and atom at the Fermi level.", "The resistivity times λ is 19.5 × 10⁻¹⁶ Ω m² along a, 20.2 along b and 20.5 along c, with a harmonic mean of 20.1.", "The remaining notes are on the crystal's structure and ground state.", "The crystal lies 23 meV per atom above another structure of this formula, one from our own calculations in space group Cmcm."]}, "run_times": {"this_property": ["r²SCAN single point with band energies, 10 runs (12 atoms, 216 k-points): from 15 s (bands at 78 k-points) to 1.7 min (bands at 1,144 k-points) on 16 vCPUs, summing to 6.6 min.", "BoltzTraP2, band interpolation and Boltzmann transport, 5 runs (12 atoms): from 9 s (5 bands, 78 irreducible k-points) to 85 s (6 bands, 3,053 irreducible k-points) on 4 vCPUs (AMD EPYC), summing to 2.3 min.", "Together these used 1.9 vCPU-hours."]}}